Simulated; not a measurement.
{"formula": "GaTiI4", "space_group": "C2/m", "property": "refractive index and optical absorption", "method": {"name": "r²SCAN+U+rVV10 by independent particles, moved to HSE06's gap, without excitons, local fields, phonons or spin–orbit coupling", "program": "dft", "known_error": "We have no test on magnets, and in our tests on 54 other crystals with direct gaps over 1.2 eV, it missed the refractive index measured below the gap by 3% on average."}, "notes": ["Spin–orbit coupling, which is left out, narrows the band gap by an estimated 0.05 eV, and may move the onsets by as much.", "HSE06 can hold up moments and open a false gap in a compound that is really a metal, as many with one d electron or a mixed valence are.", "The onsets share the error of HSE06's gap. In our tests on 44 magnetic insulators of 3d metals, HSE06 missed the measured gap, mostly an edge of absorption, by 0.7 eV on average, and was usually too wide.", "The remaining notes are on the crystal's structure and ground state.", "In our tests on five chlorides and bromides, the gap in r²SCAN with a U was up to 1.5 eV too narrow.", "r²SCAN+U+rVV10 can choose the wrong magnetic order, or give one to a crystal that really has none.", "A U can give moments to a compound with one d electron that really has none, as it does the metal SrVO₃, and VO₂, whose ions really pair."], "caution": "Some of these results are doubtful; see the notes after them.", "structure": {"cell": {"a": 15.06, "b": 4.205, "c": 7.666, "beta": 117.66}, "sites": [["Ga", "2a", 0, 0, 0], ["Ti", "2d", 0, 0.5, 0.5], ["I", "4i", 0.1217, 0, 0.7617], ["I", "4i", 0.3762, 0, 0.6766]], "relaxed_in": "r²SCAN+U+rVV10 (U = 1.4 eV on Ti)", "starting_structure": "a calculated one from the Alexandria database"}, "values": {"refractive_index_at_long_wavelengths": 2.66, "electronic_permittivity": 7.16, "refractive_index_at_589_nm": 1.97, "refractive_index_at_589_nm_by_polarisation": {"along c": 1.33, "along b": 2.09, "perpendicular to the bc plane": 2.5}, "birefringence_at_long_wavelengths": 0.703, "birefringence_at_589_nm": 1.169, "abbe_number": null, "onset_of_direct_absorption_at_1_per_μm_eV": 1.11, "onset_above_band_gap_eV": 0.32, "onset_of_direct_absorption_at_10_per_μm_eV": 1.64, "direct_absorption_at_589_nm_per_μm": 21, "efficiency_of_an_ideal_solar_cell_0.5_μm_thick_by_direct_absorption_percent": 19.8}, "ground_state": {"method": "r²SCAN+U+rVV10", "program": "dft", "energy_above_hull_meV_per_atom": 51, "magnetic_order": "antiferromagnetic"}, "notes_on_the_results": {"notes": ["Every transition is moved up by 0.57 eV, which makes the least direct gap 1.07 eV, as in HSE06. The band gap in HSE06 is 0.79 eV, and without phonons nothing is absorbed between the two.", "The transition across r²SCAN+U+rVV10's least direct gap is weak: its Kane energy 2|p|²/m is 0.22 eV, as a mean over polarisations. The first transition at that point whose mean Kane energy is 1 eV or more lies 2.62 eV higher.", "Some polarisation reaches 1 per μm at 1.07 eV, and at 1.99 eV all of them do, a spread of 0.92 eV. The first polarisation lies along b and the last perpendicular to the bc plane, 90° apart.", "Up to 8 eV, the mean ε₂, smoothed by 0.1 eV, has peaks of 6.9 at 1.8 eV, 2.8 at 3.0 eV and 8.0 at 5.7 eV.", "Light of 589 nm lies above the direct gap, so the index there is the real part of a complex one, which we haven't tested and which can change fast with the wavelength. The mean index doesn't rise from 656 nm to 486, where it is 2.76 and 2.49, so it has no Abbe number.", "The mean indices, the absorption, its onsets and the efficiency are from n and k averaged over the three principal polarisations, whose permittivities are the eigenvalues of the complex tensor. The electronic permittivity is the mean of those eigenvalues in the static limit, and so needn't be the mean index squared. At 589 nm the three polarisations have indices of 1.33, 2.09 and 2.50, and coefficients 4πk/λ of 54, 7.2 and 1.1 per μm. The onsets that are given for single polarisations are for linear ones, which needn't be these. Where the polarisations differ much, a real film or powder can be far from their mean, depending on its grains' size and orientation. Strong transitions at lower photon energies push at least one polarisation's ε₁ near or below zero there. Local fields and those transitions' lifetimes would move and weaken that resonance, so the values at this wavelength are only rough.", "Sunlight (AM1.5G) offers 54.8 mA/cm² above the band gap of 0.79 eV, of which a film 500 nm thick on a mirror, with no reflection at its front, absorbs 42.6 by direct transitions. With only the radiative loss of a perfect absorber with that gap, a film's efficiency would be 19.8%. That is as uncertain as the absorption near the edge.", "The shift exceeds the gap that it corrects, so the strength of the absorption near the edge is uncertain. Where that absorption is strong, the index is uncertain too, even at long wavelengths. In a magnet one shift for all transitions is crude, and those within an ion's own shell, which colour many such crystals, are missing. Local fields would lower the index and the absorption most for light polarised perpendicular to its layers. In our tests on four layered semiconductors, that index less the one within the layers was 0.2 to 0.6 too high, so a large birefringence may be half the real one, and a small one many times too small or of the wrong sign. If p, d or f levels of I form a band edge, spin–orbit coupling mixes them, which can brighten a weak or forbidden transition, though not one that parity forbids, and can shrink the spread between polarisations."]}, "run_times": {"this_property": ["HSE06 single point with band energies (12 atoms, 24 k-points, bands at 3 k-points, spin-polarised): 84 s on 16 vCPUs (Intel Xeon).", "HSE06 single point with band energies (12 atoms, 24 k-points, bands at 3 k-points, spin-polarised): 61 s on 32 vCPUs (Intel Xeon).", "PBEsol+U single point, 2 runs (12 atoms, 12 k-points, spin-polarised): 16 to 24 s each on 4 vCPUs (Intel Xeon).", "PBEsol+U search for the lowest filling of the orbitals (12 atoms, 12 k-points, spin-polarised, light settings): 7.5 min on 4 vCPUs (Intel Xeon).", "r²SCAN+U+rVV10 single point with independent-particle optics (12 atoms, 120 k-points, 60-point k-mesh for the optics, 177 bands, k·p interpolation between the k-points, spin-polarised): 2.2 min on 16 vCPUs (Intel Xeon).", "r²SCAN+U+rVV10 single point with independent-particle optics (12 atoms, 120 k-points, 1 k-point for the optics, 27 empty bands, spin-polarised): 68 s on 16 vCPUs (Intel Xeon).", "Together these used 2.3 vCPU-hours."]}}